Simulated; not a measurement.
{"formula": "CdCr2S4", "space_group": "Fd-3m", "property": "a magnetic insulator's quasiparticle gap, and each spin's band edges", "method": {"name": "spin-polarised G₀W₀, starting from the crystal as relaxed in r²SCAN", "program": "VASP 6.6.1; our DFT code", "settings": {"start": "HSE06"}, "as_run": ["G₀W₀ from HSE06, by VASP, on its structure and magnetic order from r²SCAN, with the screening's full dependence on frequency and without spin–orbit coupling or phonons.", "The shifts are those of like states in self-consistent r²SCAN+U, at the edges' k-points and others near them in energy. That run has a U of 4 eV, starts from the collinear filling of the d orbitals, and tries no other."], "by_quantity": ["band gap, least direct gap: G₀W₀ from HSE06", "band gap: G₀W₀ from HSE06 with spin–orbit coupling"], "spin_orbit_shift_from": {"band gap": "r²SCAN+U"}, "in_general": "One step of many-body perturbation theory corrects each spin's band edges, in the ground state's magnetic order. Multiplets and phonons are left out, as is spin–orbit coupling unless named. Against 15 magnets' measured, mostly optical gaps, G₀W₀ from r²SCAN missed by 0.35 eV on average. From HSE06 it was near for Mn²⁺, and otherwise 0.8–1.8 eV too wide. In one more, nearly gapless in r²SCAN, both were far too narrow. VASP calculates every self-energy. Our own scripts extrapolate its results in mesh and basis, carry the basis's effect from state to state by a fit, interpolate between k-points, and add spin–orbit shifts from r²SCAN+U, or else PBEsol+U.", "caveats": ["In tests on several magnets, a second GW code with other pseudopotentials gave gaps up to 0.6 eV wider or narrower, which the stated numerical error doesn't cover."]}, "values": {"band_gap_by_G₀W₀_from_HSE06_in_eV": 2.48, "least_direct_gap_within_one_spin_by_G₀W₀_from_HSE06_in_eV": 2.61, "splitting_of_the_conduction_edge_between_the_spins_by_G₀W₀_from_HSE06_in_eV": 0.32, "splitting_of_the_valence_edge_between_the_spins_by_G₀W₀_from_HSE06_in_eV": 0.13, "edges_in_opposite_spins_by_G₀W₀_from_HSE06": true, "band_gap_of_the_HSE06_run_from_which_G₀W₀_starts_in_eV": 1.98, "margin_from_the_conduction_edge_up_to_the_lowest_empty_d_level_by_G₀W₀_from_HSE06_in_eV": 0.32, "band_gap_by_G₀W₀_from_HSE06_with_spin–orbit_coupling_in_eV": 2.45, "splitting_of_the_conduction_edge_between_the_spins_by_G₀W₀_from_HSE06_with_spin–orbit_coupling_in_eV": 0.32, "margin_from_the_conduction_edge_up_to_the_lowest_empty_d_level_by_G₀W₀_from_HSE06_with_spin–orbit_coupling_in_eV": 0.32}, "structure": {"origin_choice": 2, "cell": {"a": 10.284}, "sites": [["Cd", "8a", 0.125, 0.125, 0.125], ["Cr", "16d", 0.5, 0.5, 0.5], ["S", "32e", 0.2652, 0.2652, 0.2652]], "relaxed_in": "r²SCAN", "starting_structure": "a measured one from the Crystallography Open Database"}, "notes_on_the_results": {"notes": ["G₀W₀ from HSE06, by VASP, on its structure and magnetic order from r²SCAN, with the screening's full dependence on frequency and without spin–orbit coupling or phonons.", "Band gap by G₀W₀: 2.48 eV, from the top of the valence bands at Γ in the majority spin to the bottom of the conduction bands at Γ in the other. The least direct gap within one spin is 2.61 eV, at Γ.", "The valence top of the majority spin lies 0.13 eV above the other spin's, and the conduction bottom of the minority spin lies 0.32 eV below the other spin's. In r²SCAN the two bottoms lie 0.26 eV apart, and in HSE06 they lie 0.21 eV apart.", "By their charge within the atoms' spheres, the states at the top are 57% S p, and those at the bottom 28% Cr d and 14% Cd s. Those at the other spin's bottom are 59% Cr d. At the k-points that were calculated, the lowest empty level with 35% or more of its charge in d orbitals lies 0.32 eV above the bottom. It has 61% in them, with most on Cr. In HSE06 that margin is 0.21 eV. The bands are mixed, so counting d levels from another share moves G₀W₀'s margin, to 0.00 eV from 30%. In these runs HSE06's own gap is 1.98 eV. The electrons' permittivity ε∞, in the RPA on HSE06's orbitals, is 6.2 on the finest mesh, and 7.3 on the one before. The quasiparticles' weights Z are 0.78 at the top and 0.78 at the bottom.", "Convergence: meshes of 4 and 32 k-points, with the screening and the empty bands cut off at 100 eV, put the two edge states 2.36 eV apart. Extrapolating the mesh changes that by 0.00 eV, and extrapolating the basis by +0.12 eV. These steps are numerical, and only their sum is G₀W₀'s gap. The basis's effect was found by G₀W₀ from r²SCAN+U on a coarse mesh, with cutoffs of up to 320 eV, and carried to these states by a fit on their orbitals. The gap's numerical error is about ±0.12 eV, mostly from the basis. The error of the conduction bottoms' distance is about ±0.12 eV.", "With spin–orbit coupling and the spins along c, the gap is 2.45 eV, the two spins' conduction bottoms lie 0.32 eV apart and the lowest empty d level lies 0.32 eV above the bottom. The shifts are those of like states in self-consistent r²SCAN+U, at the edges' k-points and others near them in energy. That run has a U of 4 eV, starts from the collinear filling of the d orbitals, and tries no other."], "on_the_method": {"caveats": ["The gap's numerical error is about ±0.12 eV, mostly from the basis.", "The error of the conduction bottoms' distance is about ±0.12 eV."], "uncertainty_of_the_calculation": {"band gap": "0.12 eV"}}}, "run_times": {"this_calculation": ["Our DFT code, r²SCAN single point with band energies (14 atoms, 6×6×6 k-mesh, bands at 2 k-points, spin-polarised): 23 s on 4 vCPUs (Intel Xeon)."]}}